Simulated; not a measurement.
{"formula": "K2IrAgH6", "space_group": "P-3m1", "property": "relaxed structure and formation energy", "method": {"name": "r²SCAN", "program": "dft", "known_error": "On compounds other than oxides and halides in our tests, it missed measured formation enthalpies by 0.06 eV per atom and volumes by 1.6% on average. Its competing phases and elements may have used any of our builds. Put on one zero, their energies agreed within 0.13 meV per atom in nine of ten, but about one magnetic run in fifty ended in another state."}, "notes": ["A learned potential took the relaxation's first steps, and DFT finished it. No distortion of lower symmetry was looked for, except any that an order of spins or orbitals brings, so the crystal may be unstable against one.", "The values with spin–orbit coupling rest on a further run, with no atom moved. All the others leave it out.", "The hull is built from a list of measured and predicted phases of these elements, in the same method. Most of those were relaxed by a learned potential and then loosely by DFT, which in a few left the potential's cell as it was.", "In our tests the cohesive energies of 22 transition metals missed by 0.4 eV per atom on average, and a compound carries its elements' errors in proportion.", "The formation energy leaves out zero-point energy, which matters with so much hydrogen.", "The formation energy is relative to bcc K, fcc Ir, fcc Ag and H₂ molecules.", "Our list of phases has no other structure of this formula, so none was compared.", "The gap in r²SCAN is typically 20 to 30% too narrow, by our tests.", "With spin–orbit coupling a gap in r²SCAN is usually too narrow, so it needn't be nearer the real one than the gap without."], "structure": {"cell": {"a": 5.715, "c": 5.36}, "sites": [["K", "2d", "1/3", "2/3", 0.2127], ["Ir", "1a", 0, 0, 0], ["Ag", "1b", 0, 0, 0.5], ["H", "6i", 0.1415, 0.8585, 0.8271]], "relaxed_in": "r²SCAN", "before_relaxation": {"source": "a calculated one from the Alexandria database", "space_group": "P-3m1", "cell": {"a": 5.702, "c": 5.38}, "sites": [["K", "2d", "1/3", "2/3", 0.2158], ["Ir", "1a", 0, 0, 0], ["Ag", "1b", 0, 0, 0.5], ["H", "6i", 0.1436, 0.8564, 0.828]]}}, "values": {"formation_energy_eV_per_atom": -0.344, "energy_above_hull_meV_per_atom": 31, "cohesive_energy_eV_per_atom": 2.91, "band_gap_eV": 3.06, "gap_is_direct": false, "least_direct_gap_eV": 3.07, "density_g_per_cm3": 4.21, "volume_Å3_per_atom": 15.16, "magnetic_order": "none", "formation_energy_with_spin_orbit_eV_per_atom": -0.342, "band_gap_with_spin_orbit_eV": 2.93, "least_direct_gap_with_spin_orbit_eV": 3.05, "dimensions_of_bonding": 3, "is_polar": false, "nearest_neighbours_Å": {"Ir–H": 1.68, "Ag–H": 2.24, "K–H": 2.81}, "neighbours": {"K": "9 H (3 at 2.81 and 6 at 2.88 Å)", "Ir": "6 H at 1.68 Å and 2 Ag at 2.68 Å (Ag–Ir–Ag 180°) [IrH₆ octahedron]", "Ag": "6 H at 2.24 Å and 2 Ir at 2.68 Å (Ir–Ag–Ir 180°)", "H": "1 Ir at 1.68 Å, 1 Ag at 2.24 Å and 3 K (1 at 2.81 and 2 at 2.88 Å)"}, "shortest_distances_of_other_pairs_Å": {"K–Ir": 3.49, "K–Ag": 3.64}, "lowest_mixture_of_other_formulas": [{"formula": "K2IrH7", "space_group": "Imm2", "share_of_atoms": 0.5, "formation_energy_eV_per_atom": -0.407, "structure_is_from": "our own calculations"}, {"formula": "K3Ir2H9", "space_group": "P6_3/mmc", "share_of_atoms": 0.233, "formation_energy_eV_per_atom": -0.403, "structure_is_from": "Alexandria"}, {"formula": "K3IrH6", "space_group": "Fm-3m", "share_of_atoms": 0.167, "formation_energy_eV_per_atom": -0.468, "structure_is_from": "OQMD"}, {"formula": "Ag", "share_of_atoms": 0.1}], "energy_above_that_mixture_meV_per_atom": 31}, "notes_on_the_results": {"notes": ["Through its 6 H, Ir shares faces with 2 Ag. Through its 6 H, Ag shares faces with 2 Ir. That count leaves out K.", "The relaxed crystal is itself among the listed phases, one from Alexandria.", "No moments survive from a start with parallel spins.", "The band gap is indirect, from M to L. The least direct gap lies at L."]}, "run_times": {"relaxation_and_ground_state": ["The learned potential PET-MAD, first guess at the structure, which DFT may not use (10 atoms): 15 s on 4 vCPUs (Intel Xeon).", "r²SCAN single point, 3 runs (10 atoms): from 5 s (48 k-points) to 9 s (80 k-points, spin-polarised) on 4 vCPUs (Intel Xeon), summing to 21 s.", "r²SCAN relaxation (10 atoms, 80 k-points, 6 steps): 6 s on 4 vCPUs (AMD EPYC).", "r²SCAN single point with band energies, 2 runs (10 atoms, 80 k-points): 10 s (bands at 46 k-points) and 12 s (bands at 79 k-points) on 4 vCPUs (Intel Xeon).", "r²SCAN+SOC single point with band energies (10 atoms, 48 k-points, bands at 9 k-points): 8 s on 4 vCPUs (Intel Xeon).", "r²SCAN+SOC single point with band energies (10 atoms, 48 k-points, with a search for the band edges over many further k-points): 8 s on 16 vCPUs (Intel Xeon).", "Together these used 6.9 vCPU-minutes."]}}